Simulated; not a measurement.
{"formula": "SnS2", "space_group": "P-3m1", "property": "relaxed structure and ground state", "method": {"name": "optB86b-vdW", "program": "VASP 6.6.1", "in_general": "The crystal is relaxed with density functional theory in VASP, a plane-wave PAW code, using optB86b-vdW, a nonlocal van der Waals functional, with spin. DFT starts from a learned potential's guess (PET-MAD or PET-OMat) where that lies near the starting structure, and from the starting structure too where the guess goes far. A few collinear magnetic orders are tried wherever a moment survives, and the relaxation keeps the starting symmetry unless such an order lowers it. All this is at 0 K, for perfectly ordered crystals, without zero-point energy, spin–orbit coupling or a Hubbard U. VASP gives the energies, forces and stresses, and our own optimiser moves the atoms and the cell, with the stress corrected for the finite cutoff."}, "values": {"volume_Å3_per_atom": 23.06, "density_g_per_cm3": 4.39, "formation_energy_eV_per_atom": -0.446, "band_gap_eV": 1.22, "least_direct_gap_eV": 1.66, "magnetic_order": "none"}, "structure": {"cell": {"a": 3.682, "c": 5.893}, "sites": [["Sn", "1a", 0, 0, 0], ["S", "2d", "1/3", "2/3", 0.2515]], "relaxed_in": "optB86b-vdW", "starting_structure": "a measured one from the Crystallography Open Database", "before_relaxation": {"space_group": "P-3m1", "cell": {"a": 3.646, "c": 5.893}, "sites": [["Sn", "1a", 0, 0, 0], ["S", "2d", "1/3", "2/3", 0.2473]]}}, "measured": ["Measured at 294 K: a = 3.646 Å and c = 5.893 Å (Dalton transactions, 2016; COD 7038079). The relaxed volume is 2.0% larger. In the measured cell, the relaxed fractional coordinates put every atom within 0.03 Å of its measured place."], "notes_on_the_results": {"notes": ["Relaxed SnS₂: space group P-3m1, 3 atoms in the primitive cell, 23.06 Å³ per atom, 4.39 g/cm³", "Neighbours: Sn has 6 S at 2.59 Å [SnS₆ octahedron]. S has 3 Sn at 2.59 Å. The shortest Sn–Sn distance is 3.68 Å.", "The strongest bonds, judged by their lengths, form layers, and the shortest contact between those is S–S at 3.62 Å.", "Formation energy: −0.446 eV per atom, from white Sn (space group I4_1/amd; optB86b-vdW puts this form 23 meV per atom lower than grey Sn) and orthorhombic S₈ (space group Fddd).", "Magnetism: no moments survive from a start with parallel spins.", "Band gap (optB86b-vdW): 1.22 eV, indirect, from a point near k = (0.09, 0.06, 0) to a point near k = (0, 0.45, 0.33). The least direct gap is 1.66 eV, at Γ. Here k is in the reciprocal axes of the conventional cell."]}, "run_times": {"this_calculation": ["The learned potential PET-MAD, first guess at the structure, which DFT may not use (3 atoms): 9 s on 4 vCPUs (Intel Xeon).", "VASP, optB86b-vdW single point (3 atoms, 75 k-points, spin-polarised, light settings): 19 s on 16 vCPUs (AMD EPYC).", "The learned potential PET-OMat, finite-difference Hessian to precondition DFT's relaxation, 2 runs (3 atoms): 7 to 9 s each on 4 vCPUs (AMD EPYC).", "VASP, optB86b-vdW relaxation, 2 runs (3 atoms): 51 s (320 k-points, 3 steps) and 62 s (75 k-points, 5 steps) on 16 vCPUs (AMD EPYC).", "VASP, optB86b-vdW single point with band energies (3 atoms, 144 k-points, bands at 157 k-points): 32 s on 16 vCPUs (AMD EPYC).", "Together these used 45 vCPU-minutes."]}}